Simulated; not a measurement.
{"formula": "SrCuIn", "space_group": "C2/m", "property": "relaxed structure and formation energy", "method": {"name": "r²SCAN", "program": "dft", "known_error": "On alloys and other crystals with few anions or none in our tests, it missed measured formation enthalpies by 0.05 eV per atom and volumes by 1.5% on average. Its competing phases and elements may have used any of our builds. Put on one zero, their energies agreed within 0.13 meV per atom in nine of ten, but about one magnetic run in fifty ended in another state."}, "notes": ["A learned potential took the relaxation's first steps, and DFT finished it. No distortion of lower symmetry was looked for, except any that an order of spins or orbitals brings, so the crystal may be unstable against one.", "The hull is built from a list of measured and predicted phases of these elements, in the same method. Most of those were relaxed by a learned potential and then loosely by DFT, which in a few left the potential's cell as it was.", "In our tests the cohesive energies of 22 transition metals missed by 0.4 eV per atom on average, and a compound carries its elements' errors in proportion.", "The states at the Fermi level are averaged over about 0.1 eV.", "The formation energy is relative to fcc Sr (ferromagnetic in r²SCAN, unlike the real metal; the moments lower that metal by about 8 meV per Sr atom), fcc Cu and tetragonal In."], "structure": {"cell": {"a": 11.384, "b": 4.408, "c": 7.538, "beta": 125.88}, "sites": [["Sr", "4i", 0.0723, 0, 0.3125], ["Cu", "4i", 0.3739, 0, 0.3203], ["In", "4i", 0.2928, 0, 0.8973]], "relaxed_in": "r²SCAN", "before_relaxation": {"source": "a calculated one from the Alexandria database", "space_group": "C2/m", "cell": {"a": 11.611, "b": 4.362, "c": 7.671, "beta": 125.96}, "sites": [["Sr", "4i", 0.0707, 0, 0.3139], ["Cu", "4i", 0.3722, 0, 0.3227], ["In", "4i", 0.298, 0, 0.9001]]}}, "values": {"formation_energy_eV_per_atom": -0.304, "energy_above_hull_meV_per_atom": 74, "cohesive_energy_eV_per_atom": 3.0, "band_gap_eV": 0.0, "states_at_fermi_level_per_eV_per_atom": 0.5, "unenhanced_sommerfeld_coefficient_mJ_per_K2_per_mol_of_atoms": 1.17, "density_g_per_cm3": 5.76, "volume_Å3_per_atom": 25.54, "magnetic_order": "none", "dimensions_of_bonding": 3, "is_polar": false, "nearest_neighbours_Å": {"Cu–Cu": 2.54, "Cu–In": 2.74, "Sr–Cu": 3.18}, "neighbours": {"Sr": "5 Cu (2 at 3.18, 2 at 3.30 and 1 at 3.40 Å), 6 In at 3.47 to 3.62 Å and 4 Sr (3 at 3.98 and 1 at 4.02 Å)", "Cu": "1 Cu at 2.54 Å, 3 In (2 at 2.74 and 1 at 2.75 Å) and 5 Sr (2 at 3.18, 2 at 3.30 and 1 at 3.40 Å)", "In": "3 Cu (2 at 2.74 and 1 at 2.75 Å), 2 In at 3.16 Å and 6 Sr at 3.47 to 3.62 Å"}, "lowest_mixture_of_other_formulas": [{"formula": "SrIn", "space_group": "Fdd2", "share_of_atoms": 0.564, "formation_energy_eV_per_atom": -0.564, "structure_is_from": "the Materials Project"}, {"formula": "SrCu13", "space_group": "Fm-3c", "share_of_atoms": 0.359, "formation_energy_eV_per_atom": -0.031, "structure_is_by_analogy": true}, {"formula": "SrIn2", "space_group": "P6_3/mmc", "share_of_atoms": 0.077, "formation_energy_eV_per_atom": -0.621, "structure_is_from": "the Materials Project"}], "energy_above_that_mixture_meV_per_atom": 74}, "notes_on_the_results": {"notes": ["Another structure of this formula, one built by analogy with a form of SrAuIn, in space group Pnma, lies 7 meV per atom below the crystal. That structure has a formation energy of −0.311 eV per atom and 24.6 Å³ per atom, and is listed with 12 atoms in its primitive cell. On its own mesh of k-points, that structure's gap is zero in r²SCAN.", "No lower state came from starting with parallel spins."]}, "run_times": {"relaxation_and_ground_state": ["The learned potential PET-MAD, first guess at the structure, which DFT may not use (6 atoms): 13 s on 4 vCPUs (AMD EPYC).", "r²SCAN single point, 5 runs (6 atoms): from 11 s (72 k-points, spin-polarised) to 21 s (648 k-points) on 4 vCPUs (AMD EPYC), summing to 81 s.", "r²SCAN relaxation (6 atoms, 288 k-points, 7 steps): 13 s on 16 vCPUs (AMD EPYC).", "r²SCAN single point with band energies (6 atoms, 288 k-points, bands at 396 k-points): 11 s on 16 vCPUs (AMD EPYC).", "Together these used 13 vCPU-minutes."]}}